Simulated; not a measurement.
{"formula": "Y2Ga3Ge", "space_group": "Pmm2", "property": "plasma frequency and Fermi velocity", "method": {"name": "r²SCAN", "program": "The DFT code and BoltzTraP2 26.3.1", "known_error": "In our tests on 28 metals, its plasma frequencies missed the measured ones by 13% in the median and were mostly too high, most of all in the magnets Fe and FeSn, at 1.7 and 2.6 times the measured."}, "notes": ["BoltzTraP2 interpolated the bands from 288 irreducible k-points. The sums over the Fermi surface are at 300 K, without spin–orbit coupling. The plasma frequency is Drude's, unscreened. All electrons are taken to have one mean free path λ, which isn't calculated. Correlations that make electrons heavier are left out."], "structure": {"cell": {"a": 4.111, "b": 4.164, "c": 7.204}, "sites": [["Y", "1a", 0, 0, 0], ["Y", "1b", 0, 0.5, 0.4944], ["Ga", "1c", 0.5, 0, 0.3353], ["Ga", "1c", 0.5, 0, 0.6672], ["Ga", "1d", 0.5, 0.5, 0.8262], ["Ge", "1d", 0.5, 0.5, 0.1613]], "relaxed_in": "r²SCAN", "starting_structure": "a calculated one, made by putting other elements into a structure from the Materials Project or the Crystallography Open Database and relaxing it with the learned potential PET-OMat"}, "values": {"plasma_frequency_eV": 4.05, "rms_fermi_velocity_1e5_m_per_s": 6.62, "resistivity_times_mean_free_path_1e-16_ohm_m2": 20.8, "lowest_plasma_frequency_eV": 3.56, "highest_plasma_frequency_eV": 4.44, "resistivity_times_mean_free_path_along_best_axis_1e-16_ohm_m2": 17.7, "resistivity_times_mean_free_path_along_worst_axis_1e-16_ohm_m2": 26.0}, "ground_state": {"method": "r²SCAN", "program": "dft", "energy_above_hull_meV_per_atom": 0, "magnetic_order": "none"}, "notes_on_the_results": {"notes": ["The plasma frequency is 4.44 eV along b, 4.11 along c and 3.56 along a, with a root mean square of 4.05. On their own k-mesh, these sums have 0.29 states per eV and atom at the Fermi level.", "The resistivity times λ is 17.7 × 10⁻¹⁶ Ω m² along b, 20.5 along c and 26.0 along a, with a harmonic mean of 20.8."]}, "run_times": {"this_property": ["r²SCAN single point with band energies (6 atoms, 336 k-points, bands at 120 k-points): 19 s on 4 vCPUs (AMD EPYC).", "r²SCAN single point with band energies, 2 runs (6 atoms, 336 k-points): 9 s (bands at 288 k-points) and 10 s (bands at 320 k-points) on 16 vCPUs (AMD EPYC).", "BoltzTraP2, band interpolation and Boltzmann transport, 2 runs (6 atoms, 4 bands): 6 s (288 irreducible k-points) and 7 s (120 irreducible k-points) on 4 vCPUs (AMD EPYC).", "Together these used 7.2 vCPU-minutes."]}}